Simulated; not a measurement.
{"formula": "ZrTi2Co", "space_group": "Pnma", "property": "relaxed structure and formation energy", "method": {"name": "r²SCAN", "program": "dft", "known_error": "On alloys and other crystals with few anions or none in our tests, it missed measured formation enthalpies by 0.05 eV per atom and volumes by 1.5% on average. Its competing phases and elements may have used any of our builds. Put on one zero, their energies agreed within 0.13 meV per atom in nine of ten, but about one magnetic run in fifty ended in another state."}, "notes": ["A learned potential took the relaxation's first steps, and DFT finished it. No distortion of lower symmetry was looked for, except any that an order of spins or orbitals brings, so the crystal may be unstable against one.", "The hull is built from a list of measured and predicted phases of these elements, in the same method. Most of those were relaxed by a learned potential and then loosely by DFT, which in a few left the potential's cell as it was.", "In our tests the cohesive energies of 22 transition metals missed by 0.4 eV per atom on average, and a compound carries its elements' errors in proportion.", "The states at the Fermi level are averaged over about 0.1 eV.", "The formation energy is relative to ω-Zr (lower in r²SCAN than its usual form), ω-Ti (lower in r²SCAN than its usual form) and ferromagnetic fcc Co (lower in r²SCAN than its usual form).", "r²SCAN puts the magnetic metals Cr, Fe and Co too low in energy beside many of their compounds, so one that has been made can seem unstable, most of all where that element is among its competing phases. In our tests, the formation energies of CoSb, Co₂P, Zr₂Co, HfCo₂, FeGe, FeSi and Cr₃Si lay about 0.1 to 0.2 eV per atom above measured ones, but those of Pt's alloys with Cr or Fe (CrPt₃, FePt, FePt₃ and Fe₃Pt) lay about as far below."], "values": {"formation_energy_eV_per_atom": -0.12, "energy_above_hull_meV_per_atom": 84, "cohesive_energy_eV_per_atom": 5.07, "band_gap_eV": 0.0, "states_at_fermi_level_per_eV_per_atom": 0.98, "unenhanced_sommerfeld_coefficient_mJ_per_K2_per_mol_of_atoms": 2.31, "density_g_per_cm3": 6.07, "volume_Å3_per_atom": 16.83, "magnetic_order": "none", "dimensions_of_bonding": 3, "is_polar": false, "nearest_neighbours_Å": {"Ti–Co": 2.39, "Zr–Co": 2.6}, "neighbours": {"Zr": "3 Co (1 at 2.60, 1 at 3.16 and 1 at 3.20 Å), 10 Ti at 2.94 to 3.30 Å and 2 Zr at 3.37 Å", "Ti": "3 Co (1 at 2.39, 1 at 2.50 and 1 at 2.60 Å), 4 Ti (1 at 2.67 and 3 at 3.00 Å) and 5 Zr at 2.94 to 3.30 Å", "Co": "6 Ti (2 at 2.39, 2 at 2.50 and 2 at 2.60 Å) and 3 Zr (1 at 2.60, 1 at 3.16 and 1 at 3.20 Å)"}, "shortest_distances_of_other_pairs_Å": {"Co–Co": 3.86}, "lowest_mixture_of_other_formulas": [{"formula": "TiCo", "space_group": "Pm-3m", "share_of_atoms": 0.5, "formation_energy_eV_per_atom": -0.408, "structure_is_from": "the Materials Project"}, {"formula": "Ti", "share_of_atoms": 0.25}, {"formula": "Zr", "share_of_atoms": 0.25}], "energy_above_that_mixture_meV_per_atom": 84}, "structure": {"cell": {"a": 7.761, "b": 6.383, "c": 5.435}, "sites": [["Zr", "4c", 0.0274, 0.25, 0.0916], ["Ti", "8d", 0.1755, 0.0406, 0.6053], ["Co", "4c", 0.4046, 0.25, 0.8542]], "relaxed_in": "r²SCAN", "before_relaxation": {"source": "a calculated one from the Alexandria database", "space_group": "Pnma", "cell": {"a": 7.731, "b": 6.452, "c": 5.445}, "sites": [["Zr", "4c", 0.0273, 0.25, 0.0944], ["Ti", "8d", 0.1765, 0.0412, 0.6072], ["Co", "4c", 0.4046, 0.25, 0.8585]]}}, "notes_on_the_results": {"notes": ["Another structure of this formula, one from OQMD in space group Cmcm, lies 38 meV per atom below the crystal. That structure has a formation energy of −0.159 eV per atom and 16.8 Å³ per atom, and is listed with 8 atoms in its primitive cell. On its own mesh of k-points, that structure's gap is zero in r²SCAN.", "No lower state came from starting with parallel or opposed spins."]}, "run_times": {"relaxation_and_ground_state": ["The learned potential PET-OMat, first guess at the structure, which DFT may not use (16 atoms): 7 s on 4 vCPUs (Intel Xeon).", "r²SCAN single point, 2 runs (16 atoms): 48 s (36 k-points, spin-polarised) and 55 s (120 k-points, light settings) on 4 vCPUs (Intel Xeon).", "r²SCAN single point, 18 runs (16 atoms): from 15 s to 55 s (both of those: 120 k-points, spin-polarised, light settings) on 16 vCPUs, summing to 8.0 min.", "r²SCAN relaxation (16 atoms, 144 k-points, 6 steps): 24 s on 16 vCPUs (Intel Xeon).", "r²SCAN single point with band energies (16 atoms, 180 k-points, bands at 170 k-points): 28 s on 16 vCPUs (Intel Xeon).", "Together these used 2.5 vCPU-hours."]}}